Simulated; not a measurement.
{"formula": "Gd4NiO4Se4", "space_group": "C2/m", "property": "electric field gradients and quadrupole couplings", "method": {"name": "r²SCAN", "program": "our DFT code", "known_error": "In our tests on 74 crystals, none a known magnet or with a U, 83 quadrupole couplings lay typically 10% from the measured ones, but small ones can be far off, and in four salts with nearly degenerate d orbitals Fe's Mössbauer splittings were mostly 1.6 to 3 times too large."}, "notes": ["The gradients are for atoms at rest. Vzz is the tensor's principal value of largest size. A coupling is the size of eQVzz/h, for the isotope's tabulated quadrupole moment Q (Stone, IAEA, INDC(NDS)-0833, 2021). A site's number counts its element's sites in the structure's order.", "Spin–orbit coupling is left out, which can move the gradients at and beside Gd. In our tests it moved some heavy elements' by next to nothing, and Bi's in Bi₂Se₃ by over half.", "The gradient at Ni is less sure than the known error says. In our repeats of gradients over 0.3 × 10²¹ V/m² that passed our other checks, our DFT code's and VASP's sizes differed by over a quarter at 17 of 48 sites of Ni and 12 of 44 of Ir, against 4% of all others.", "The gradient at Gd1 and Gd2 is less sure than the known error says: in our tests on three metals, Gd's was 0.4 to 1.6 times the measured one.", "The gradients are those of the magnetic state, whose order, uneven filling of the orbitals or slight distortion can give a site a gradient or an asymmetry that the structure's symmetry forbids. Where it makes a site's atoms differ, the largest is given. An NQR line leaves out the hyperfine field of that order, which would split it.", "The remaining notes are on the crystal's structure and ground state.", "r²SCAN can choose the wrong magnetic order, or give one to a crystal that really has none."], "caution": "Some of these results are doubtful; see the notes after them.", "values": {"sites": {"Gd1": {"Vzz_1e21_V_per_m2": 15.6, "asymmetry": 0.34, "isotope": "155Gd", "quadrupole_coupling_size_MHz": 480, "highest_NQR_line_MHz": 245}, "Gd2": {"Vzz_1e21_V_per_m2": -22.2, "asymmetry": 0.28, "isotope": "155Gd", "quadrupole_coupling_size_MHz": 682, "highest_NQR_line_MHz": 345}, "Ni": {"Vzz_1e21_V_per_m2": -5.33, "asymmetry": 0.06, "isotope": "61Ni", "quadrupole_coupling_size_MHz": 20.9, "highest_NQR_line_MHz": 10.4}, "O1": {"Vzz_1e21_V_per_m2": 3.32, "asymmetry": 0.13, "Vzz_axis": "along c (towards a neighbouring Ni)", "isotope": "17O", "quadrupole_coupling_size_MHz": 2.05, "highest_NQR_line_MHz": 0.614}, "O2": {"Vzz_1e21_V_per_m2": -0.55, "asymmetry": 0.48, "Vzz_axis": "along b", "isotope": "17O", "quadrupole_coupling_size_MHz": 0.339, "highest_NQR_line_MHz": 0.098}, "Se1": {"Vzz_1e21_V_per_m2": 47.1, "asymmetry": 0.08}, "Se2": {"Vzz_1e21_V_per_m2": -8.37, "asymmetry": 0.9}}}, "structure": {"cell": {"a": 13.308, "b": 3.857, "c": 11.651, "beta": 125.49}, "sites": [["Gd", "4i", 0.2188, 0, 0.3526], ["Gd", "4i", 0.447, 0, 0.2096], ["Ni", "2a", 0, 0, 0], ["O", "4i", 0.012, 0, 0.1812], ["O", "4i", 0.3456, 0, 0.6011], ["Se", "4i", 0.0928, 0, 0.6182], ["Se", "4i", 0.3312, 0, 0.903]], "relaxed_in": "r²SCAN", "starting_structure": "a calculated one from the Open Quantum Materials Database"}, "ground_state": {"method": "r²SCAN", "program": "our DFT code", "energy_above_hull_meV_per_atom": 96, "magnetic_order": "antiferromagnetic"}, "notes_on_the_results": {"notes": ["By Löwdin's projections, O1's p orbital along the axis of Vzz holds 1.65 electrons, and the two across it 1.67 each on average; O2's p orbital along the axis of Vzz holds 1.65 electrons, and the two across it 1.65 each on average. These counts move charge from anions to cations, so they compare only between sites with like neighbours, and to about 0.03 electron. In our tests an imbalance of under 0.2 electron followed the gradient poorly.", "Where the asymmetry is near 1, Vzz's sign and axis say little.", "The remaining notes are on the crystal's structure and ground state.", "Without a U, the gap in r²SCAN of a compound with moments on an open d shell can be several times too narrow."]}, "run_times": {"this_property": ["Our DFT code, r²SCAN single point with electric field gradients (26 atoms, 80 k-points, spin-polarised): 89 s on 16 vCPUs (Intel Xeon).", "Our DFT code, r²SCAN single point (26 atoms, 80 k-points, spin-polarised): 95 s on 16 vCPUs (Intel Xeon).", "Together these used 49 vCPU-minutes."]}}